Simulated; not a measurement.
{"formula": "GeS2", "space_group": "I-42d", "property": "Seebeck coefficient against doping and temperature", "of": {"carriers": "electrons"}, "method": {"name": "Boltzmann equation at a constant relaxation time, on HSE06's bands with spin–orbit coupling, as our own script fitted them to its levels and r²SCAN's", "program": "The DFT code and BoltzTraP2 26.3.1"}, "notes": ["BoltzTraP2 interpolated the bands from 194 k-points that symmetry leaves distinct, and misses further points near the edges by about 1 meV.", "Each mass is that of one parabolic band with as many electrons and the same conductivity or Seebeck coefficient.", "The values without an axis are for grains of all orientations side by side.", "While one sign of carrier conducts, the coefficient depends on how the relaxation time changes with energy, and not on its length. The second set of values has scattering in proportion to the density of states, which in doped crystals missed measurements by more, nearly always falling short, and sometimes had the wrong sign.", "Doping only moves the Fermi level in the static crystal's bands, which is crude at 10²¹ per cm³. Phonon drag and polarons are left out, and whether the crystal can be so doped or so heated isn't calculated.", "The remaining notes are on the crystal's structure and ground state.", "The measured crystal that matches it was made under high pressure, and may be only metastable at normal pressure.", "A real form can lie above another if it is made at high pressure or temperature. DFT can also misrank two forms, as r²SCAN puts rutile above anatase, and hcp Co above bcc.", "The gap in r²SCAN is typically 20 to 30% too narrow, by our tests."], "caution": "Some of these results are doubtful; see the notes after them.", "structure": {"cell": {"a": 5.676, "c": 9.018}, "sites": [["Ge", "4a", 0, 0, 0], ["S", "8d", 0.2283, 0.25, 0.125]], "relaxed_in": "r²SCAN", "starting_structure": "a measured one from the Crystallography Open Database"}, "values": {"net_doping_per_cm3": [1e+18, 1e+19, 1e+20, 1e+21], "seebeck_coefficient_microvolt_per_K": {"300 K": [-582, -384, -192, -62], "600 K": [-680, -482, -288, -134], "900 K": [-756, -557, -362, -188]}, "seebeck_coefficient_with_scattering_by_density_of_states_microvolt_per_K": {"300 K": [-542, -346, -159, -2], "600 K": [-617, -419, -223, -42], "900 K": [-672, -474, -277, -91]}, "seebeck_coefficient_by_axis_microvolt_per_K": {"a": {"300 K": [-580, -382, -191, -69], "600 K": [-687, -489, -297, -150], "900 K": [-770, -572, -377, -204]}, "c": {"300 K": [-584, -386, -194, -54], "600 K": [-671, -473, -278, -115], "900 K": [-737, -539, -343, -165]}}, "conductivity_over_relaxation_time_1e18_per_ohm_m_s": {"300 K": [0.028, 0.28, 2.8, 22], "600 K": [0.024, 0.24, 2.3, 19], "900 K": [0.018, 0.18, 1.8, 15]}, "conductivity_over_relaxation_time_by_axis_1e18_per_ohm_m_s": {"a": {"300 K": [0.022, 0.22, 2.1, 17], "600 K": [0.019, 0.19, 1.9, 16], "900 K": [0.015, 0.15, 1.5, 14]}, "c": {"300 K": [0.041, 0.41, 4.0, 31], "600 K": [0.034, 0.34, 3.3, 25], "900 K": [0.024, 0.24, 2.4, 19]}}, "fermi_level_above_the_conduction_band_bottom_eV": {"300 K": [-0.11, -0.05, 0.02, 0.16], "600 K": [-0.28, -0.16, -0.04, 0.12], "900 K": [-0.49, -0.31, -0.13, 0.07]}, "conductivity_mass_in_electron_masses": {"300 K": [0.99, 0.99, 1.0, 1.3], "600 K": [1.2, 1.2, 1.2, 1.5], "900 K": [1.5, 1.5, 1.6, 1.8]}, "seebeck_mass_in_electron_masses": {"300 K": [2.0, 2.0, 1.9, 2.1], "600 K": [2.1, 2.1, 2.1, 2.6], "900 K": [2.5, 2.5, 2.6, 2.9]}, "highest_power_factor_over_relaxation_time_1e10_W_per_m_K2_s": {"300 K": 11, "600 K": 34, "900 K": 54}, "doping_at_that_power_factor_per_cm3": {"300 K": 2e+20, "600 K": 1e+21, "900 K": 1e+21}, "seebeck_coefficient_at_that_power_factor_microvolt_per_K": {"300 K": -154, "600 K": -134, "900 K": -188}, "gap_of_these_bands_eV": 3.69}, "ground_state": {"method": "r²SCAN", "program": "dft", "energy_above_hull_meV_per_atom": 7, "magnetic_order": "none"}, "notes_on_the_results": {"notes": ["The bands are r²SCAN's, corrected by a fit to HSE06's own levels at 56 k-points. Near the edges the fit misses a point that is left out of it by about 3 meV, on average.", "The bands have a gap of 3.69 eV, against a gap of 2.96 eV in r²SCAN with spin–orbit coupling.", "Within 0.3 eV of their bottom, the conduction bands have minima at a point near k = (0.14, 0, 1) (one valley, with one spin), at a point near k = (0, 0, 0.9) (one valley, with one spin, 0.01 eV higher), at Γ (one valley, 0.16 eV higher), at the zone-boundary point k = (0.5, 0.5, 0) (2 valleys, 0.21 eV higher) and further off at other points. Here k is in the reciprocal axes of the conventional cell. Valleys with a barrier of under 15 meV between them count as one. Where the coupling parts the spins, a valley that is named for a point may lie beside it.", "The highest power factor is sought among the dopings of 10¹⁷ to 10²¹ per cm³ that give the coefficient the carriers' own sign, and leave the Fermi level within 0.5 eV of the gap. At 600 and 900 K it is still rising at one of those limits.", "The remaining notes are on the crystal's structure and ground state.", "Its volume ends 6% larger than in the measured structure from which it began, which is beyond the usual error.", "The crystal lies 7 meV per atom above another structure of this formula, a measured one (COD 2106673) in space group P2_1/c, whose strongest bonds, judged by their lengths, form layers."], "on_the_method": {"known_error": "In our only tests with gaps over 1 eV in r²SCAN, on three oxides and TiCoSb, whose gaps reach 2.2 eV, it fell short of all 14 measured coefficients, typically by a third."}}, "run_times": {"this_property": ["r²SCAN+SOC single point with band energies, 4 runs (6 atoms, 75 k-points): from 12 s (bands at 4 k-points) to 23 s (bands at 30 k-points) on 4 vCPUs, summing to 68 s.", "r²SCAN+SOC single point with band energies, 2 runs (6 atoms, 75 k-points): 11 s (bands at 69 k-points) and 12 s (bands at 120 k-points) on 16 vCPUs (AMD EPYC).", "Gaussian-process model of a hybrid's correction to the bands, 3 runs: 1 to 2 s each on 4 vCPUs (AMD EPYC), summing to 4 s.", "HSE06+SOC single point with band energies, 2 runs (6 atoms, 32 k-points, light settings): 67 s (bands at 20 k-points) and 1.7 min (bands at 28 k-points) on 16 vCPUs (AMD EPYC).", "BoltzTraP2, band interpolation and Boltzmann transport (6 atoms, 16 bands, 194 irreducible k-points): 6 s on 4 vCPUs (AMD EPYC).", "BoltzTraP2, band interpolation and search for valleys (6 atoms, 16 bands, 194 irreducible k-points): 2 s on 4 vCPUs (AMD EPYC).", "Together these used 57 vCPU-minutes."]}}